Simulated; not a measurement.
{"formula": "ScVO4", "space_group": "I4_1/amd", "property": "point defect", "of": {"defect": "F on O's site"}, "method": {"name": "r²SCAN supercell at one k-point, searched from several starting structures in PBEsol, corrected for its size, and set against HSE06's band edges, with the energies of the states that are stable or nearly so from a larger supercell of 192 atoms", "program": "VASP 6.6.1, with our DFT code for the band edges and the permittivity, and pydefect 0.10.1 for the correction", "known_error": "Twenty donors' levels were 0.15 eV from measured ones on average, but the seven deeper than 0.1 eV were 0.4 off and the worst 1.4; formation energies were 0.5 eV off for Schottky and Frenkel pairs, nearly all in halides, and a like calculation of neutral oxygen vacancies was 0.8 eV off; those tests had no larger supercell."}, "notes": ["Charges from +1 to −1 were calculated, in a supercell of 72 atoms whose images lie 9.6 Å apart. There, at one mean-value k-point, away from Γ, VASP relaxed seven defect structures with PBEsol, and then, with r²SCAN, the best at each charge that the defect held. A relaxation stops, often at its first step in the second functional, once it is predicted to gain under 4 meV more in the first or 8 meV in the second, and that gain is counted. One that runs out of steps may have up to 50 meV left. The size correction (after Kumagai and Oba) uses a static permittivity of 13 to 28 by axis.", "Only the nearest neighbours are listed, so longer bonds may be left out. In such a compound of V, HSE06's gap may be too wide as well as too narrow, and the levels' depths err with it. The edges' error also passes into the formation energies of charged states, and of those with a shallow or localised carrier.", "The remaining notes are on the crystal's structure and ground state.", "In our tests on thirteen oxides of pentavalent V, the gap in r²SCAN was from 13% narrower than the measured one to 30% wider, and more often wider."], "caution": "Some of these results are doubtful; see the notes after them.", "values": {"host_band_gap_eV": 4.16, "stable_charges": [1, 0], "further_charges_may_be_stable": true, "transition_levels": [{"charges": "+1/0", "above_valence_band_eV": 3.02, "below_conduction_band_eV": 1.14, "kind": "electron localised at the defect"}], "formation_energy_with_fermi_level_at_valence_band_top_eV": {"+1": -2.07, "0": 0.95}, "formation_energy_with_fermi_level_in_mid_gap_eV": 0.01, "growth_for_these_energies": {"favours_the_defect": "most", "chemical_potentials_from_elements_at_0_K_eV": {"F": -3.48, "O": -2.17}, "in_equilibrium_with": ["solid ScF₃ from the Materials Project", "solid V₆O₁₁ from the Materials Project", "solid ScOF from the Materials Project"]}, "unpaired_electrons": {"+1": 0, "0": 1}, "capture_of_a_carrier": {"charge_before": 0, "captures": "hole", "zero_phonon_line_eV": 3.02, "relaxation_energy_eV": 1.06, "mean_phonon_energy_meV": 77, "huang_rhys_factor": 13.7, "classical_barrier_to_nonradiative_capture_eV": 0.91, "emission_peak_if_radiative_eV": 1.96, "emission_width_at_300_K_eV": 0.71}}, "structure": {"origin_choice": 2, "cell": {"a": 6.781, "c": 6.116}, "sites": [["Sc", "4a", 0, 0.75, 0.125], ["V", "4b", 0, 0.25, 0.375], ["O", "16h", 0, 0.0571, 0.197]], "relaxed_in": "r²SCAN", "starting_structure": "a measured one from the Crystallography Open Database"}, "ground_state": {"method": "r²SCAN", "program": "our DFT code", "energy_above_hull_meV_per_atom": 0, "magnetic_order": "none"}, "notes_on_the_results": {"notes": ["Aligned by the mean electrostatic potential, HSE06's valence-band top lies 0.65 eV below r²SCAN's, and its conduction-band bottom 0.53 eV above r²SCAN's, whose gap is 2.99 eV with the supercell's settings. Unless it is said below, a deep level stays put while those edges move, so its depth changes by that edge's shift.", "With r²SCAN, VASP also relaxed the states that are stable or nearly so in a larger supercell, of 192 atoms whose images lie 13.6 Å apart, and corrected them likewise. That changed their energies by +0.02 eV at +1 and −0.04 eV at 0 with the electron trapped. The results include those changes, while the structures, the relaxation that follows a capture and any other state's energy are the first cell's. Counting from the valence-band top, the first cell alone gave (+1/0) at 3.08 eV.", "At the level (+1/0) the electron is localised on a single V (one with 1 F and 3 O neighbours). Its energy is taken from the orbital that it fills, in the distorted cell with that orbital empty, since r²SCAN would spread it out, and moves with the conduction-band bottom from r²SCAN to HSE06. It isn't known whether the defect can turn negative, since no starting structure put a second electron into the first one's distortion.", "At a charge of +1, it has 1 V at 1.82 Å and 1 Sc at 2.19 Å, where O had 1 V at 1.70 Å and 1 Sc at 2.13 Å. At a charge of 0 the defect has the localised electron. 79% of its orbital is on one V, with 7% on one O nearby. The V's 3 bonds to O, of 1.67 Å, lengthen by between 0.02 and 0.12 Å, and its bond to F, of 1.82 Å, lengthens by 0.06 Å.", "At a charge of 0 the defect can capture a hole from the valence-band top, which frees 3.02 eV. The atoms then move, by 2.4 amu^½ Å in mass-weighted distance, and give 1.06 eV to phonons, so the emission peaks at 1.96 eV. Of that relaxation, 0.32 eV is the correction for the cell's size, mostly for the ions' polarisation beyond it. The motion and its forces are only those within the cell. By the forces that set off that motion, the phonons' mean energy is 77 meV, and so the Huang–Rhys factor is 14. That makes the band 0.67 eV wide at half its height in the cold, and 0.71 eV at 300 K. The two states' parabolas cross 0.91 eV up, which is the classical barrier to capture without light. Any error in HSE06's gap passes into these energies. Stiff modes rule the phonons' mean energy, so the Huang–Rhys factor is a lower bound. In our tests in GaN, this method's emission peaks were 0.15 to 0.9 eV too low.", "At a charge of −1 the extra electrons spread widely from each of the search's usual starting structures that settled in PBEsol, whose conduction band lies too low. So three distorted starting structures were relaxed again at a k-point where that band lies 0.33 eV higher. None gave a settled structure with those electrons localised in the gap. A DX centre isn't ruled out.", "By this method an electron also traps itself in the perfect crystal, by 0.17 eV, so no more than the rest of its depth binds it to the defect.", "F₂ and O₂ are taken as no richer than at 1000 K and 1 bar, and all else is at 0 K. With the Fermi level less than 2.07 eV above the valence-band top its energy is below zero, so it would form until it had pushed the Fermi level back."]}, "run_times": {"this_property": ["Our DFT code, r²SCAN single point (12 atoms, 4×4×4 k-mesh): 4 s on 4 vCPUs (Intel Xeon).", "Our DFT code, HSE06 single point (12 atoms, 32 k-points): 7 s on 16 vCPUs (AMD EPYC).", "Our DFT code, r²SCAN single point with band energies (12 atoms, 5×5×5 k-mesh, bands at 4 k-points): 4 s on 4 vCPUs (Intel Xeon).", "Our DFT code, r²SCAN DFPT Γ-point phonons, permittivity and Born charges with their ground state (12 atoms, 4×4×4 k-mesh, further k-points of its own for the field's response): 4 s on one H100 GPU.", "pydefect, finite-size charge corrections, 11 runs: 2 to 4 s each on 4 vCPUs (AMD EPYC), summing to 31 s.", "Its runs, timed or not, include those on the perfect crystal, and any on an element, but not those behind its hull of competing phases."]}}